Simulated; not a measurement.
{"material": "amorphous Ta₇₉Ti₁₁Lu₁₀ oxide", "family": "amorphous high-κ oxides", "design": {"base": "Ta", "second": "Ti", "second_percent": 11, "third": "Lu", "third_percent": 10, "fourth": null, "fourth_percent": 0, "nitrogen": 0}, "nominal_atomic_percent": {"Lu": 2.99, "O": 70.1, "Ta": 23.62, "Ti": 3.29}, "method": "The learned potential PET-MAD-S 1.6 cooled 6 melts of about 98 atoms (starting temperature 4000 to 4500 K) at 87 to 98 K/ps, with its pressure corrected to DFT's, to 45% of their starting temperature, and then to 300 K in a few ps. r²SCAN+rVV10 then relaxed each glass's atoms and volume at 0 K. Springs kept the hot anions from pairing. So fast a quench leaves more disorder than a real glass has, and the composition may really crystallise or unmix. VASP then calculated the cells in r²SCAN+rVV10 at one k-point, without spin. A cell counts as relaxed if no force is over 0.15 eV/Å. A learned potential proposes how the ions follow a strain or a field, and directions in which it slides are pinned. That can leave one cell's modulus a fifth too high. The moduli are Voigt's averages, an upper bound. Neighbours are counted within 1.32 times the cation's usual distance to its three nearest anions, and their means are over the cations. The mean bond length averages each kind of bond's median. The formation energy is from the elements' crystals and molecules, whose runs had their own cutoff and k-meshes, with no correction. The electrons' responses are plain r²SCAN's. The spectrum is of independent electrons on a finer mesh, with the empty bands raised by HSE06's shift. Tauc's line is fitted where α is 30,000 to 200,000 per cm, and no gap is given where it ends well below the cells' lowest transitions. The index is at 633 nm, from ε∞ in a finite field, with that spectrum's dispersion.", "check_against_measurements": {"summary": "Against measurements on dense films and bulk glasses of oxides and oxynitrides, this method's mean error, and its root-mean-square error in a change, were: density 1% low and 5% (45 cases); Young's modulus 18% low and 21% (29 cases); index 1% high and 3% (34 cases); dielectric constant κ 3% low and 37% (76 cases); Tauc gap 13% low and 23% (31 cases, and 1 with no value). Over amorphous materials of all sorts, they were 1% high and 2% for 50 bond lengths, and 1% high and 13% for 53 coordination numbers. No formation energy or thermal conductivity was compared.", "properties": {"density": {"bar": "met", "least_change_taken_as_resolved": "12%"}, "Young's modulus": {"bar": "missed, with an error in a change of 21% (23% among films), against a bar of 11% and 64% for predicting no change", "least_change_taken_as_resolved": "26%"}, "refractive index": {"bar": "missed, with an error in a change of 4.1% among films, against a bar of 3.5% and 19% for predicting no change", "least_change_taken_as_resolved": "7%"}, "dielectric constant κ": {"bar": "missed, with an error in a change of 37% (45% among films), against a bar of 15% and 90% for predicting no change", "least_change_taken_as_resolved": "57%"}, "Tauc gap": {"bar": "missed, with an error in a change of 23%, against a bar of 9% and 39% for predicting no change", "least_change_taken_as_resolved": "26%"}, "mean bond length": {"bar": "missed, with an error in a change of 2.7% among films, against a bar of 2% and 22% for predicting no change", "least_change_taken_as_resolved": "4%"}, "mean coordination number": {"bar": "missed, with an error in a change of 13% (15% among films), against a bar of 10% and 69% for predicting no change", "least_change_taken_as_resolved": "17%"}}}, "density_g_per_cm3": {"mean": 7.485, "standard_error": 0.079, "cells": 6}, "youngs_modulus_gpa": {"mean": 101.985, "standard_error": 7.076, "cells": 5}, "refractive_index": {"mean": 2.136, "standard_error": 0.016, "cells": 4}, "static_dielectric_constant": {"mean": 21.791, "standard_error": 1.142, "cells": 4}, "tauc_gap_ev": {"mean": 4.555, "standard_error": 0.083, "cells": 4}, "mean_coordination": {"mean": 5.749, "standard_error": 0.045, "cells": 6}, "mean_bond_length_angstrom": {"mean": 1.998, "standard_error": 0.003, "cells": 6}, "formation_energy_ev_per_atom": {"mean": -3.124, "standard_error": 0.004, "cells": 6}, "reuss_lower_bound_on_youngs_modulus_gpa": 93.783, "neighbours": {"Lu": {"O": {"number": 6.778, "median_distance_angstrom": 2.27}}, "O": {"Lu": {"number": 0.298, "median_distance_angstrom": 2.27}, "Ta": {"number": 1.915, "median_distance_angstrom": 1.966}, "Ti": {"number": 0.241, "median_distance_angstrom": 1.92}}, "Ta": {"O": {"number": 5.688, "median_distance_angstrom": 1.966}}, "Ti": {"O": {"number": 5.211, "median_distance_angstrom": 1.92}}}, "spectrum": {"note": "Near and below the gap it includes the defect states that so fast a quench leaves.", "photon_energy_ev": [3.6, 4.1, 4.6, 5.1, 5.6, 6.1, 6.6, 7.1, 7.6], "epsilon_2": [0.0, 0.0, 0.09, 0.796, 2.658, 4.55, 5.469, 5.679, 5.445]}, "notes_on_the_results": {"remarks": ["Cell 1 gave no elastic constants. They came out unstable, which this method's noise can cause.", "HSE06's highest filled and lowest empty levels at Γ, which may be a defect's, lie 4.34, 4.64, 4.37, 4.57 eV apart in the cells. It puts the six levels on each side of the gap 1.13 eV further apart, on average, than r²SCAN does.", "Tauc's line is fitted to the cells' mean r²SCAN spectrum of independent electrons, raised by that much, where α is 30,000 to 200,000 cm⁻¹. α first reaches 10,000 cm⁻¹ at 4.65 eV and 100,000 cm⁻¹ at 5.20 eV.", "The cells' own indices are 2.136, 2.107, 2.181, 2.121, and those cells' mean density is 7.539 g/cm³."]}, "run_times": ["melt and quench on the learned potential PET-MAD-S 1.6 (with VASP's single points, to correct its pressure), 6 runs (97 to 100 atoms): 9,171 to 11,998 s each on 4 vCPUs (AMD EPYC).", "r²SCAN+rVV10 relaxation in VASP, 6 runs (97 to 100 atoms): 1,970 to 5,581 s each on 16 vCPUs (AMD EPYC).", "r²SCAN response to a field in VASP, 4 runs (97 to 100 atoms): 1,741 to 3,343 s each on 16 vCPUs (AMD EPYC).", "r²SCAN response to a field in VASP (again, by damped steps, as the Born charges had missed their sum rule) (97 atoms): 2,294 s on 16 vCPUs (Intel Xeon).", "r²SCAN+rVV10 force constants in VASP, 4 runs (97 to 100 atoms): 883 to 1,769 s each on 16 vCPUs (AMD EPYC, Intel Xeon).", "r²SCAN+rVV10 elastic constants in VASP, with no result: 3,223 s on 16 vCPUs (AMD EPYC).", "HSE06 levels in VASP, 4 runs (97 to 100 atoms): 351 to 550 s each on 16 vCPUs (AMD EPYC).", "r²SCAN optical spectrum in VASP, 4 runs (97 to 100 atoms): 695 to 1,198 s each on 16 vCPUs (AMD EPYC, Intel Xeon).", "r²SCAN+rVV10 elastic constants in VASP, 5 runs (97 to 100 atoms): 1,151 to 2,233 s each on 16 vCPUs (AMD EPYC)."]}